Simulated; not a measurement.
{"formula": "Sc3Ge", "space_group": "P4_2/n", "property": "orbital make-up of the electronic states", "method": {"name": "r²SCAN, with Löwdin's projections of the states", "program": "our DFT code", "known_error": "In our tests on 61 crystals, our DFT code and VASP agreed within 0.05 eV on a centre and 1 point on a share nine times in ten, but another choice of orbitals often changes a share by 10 to 60% of itself, and typically moves a centre by 0.1 eV, or by 0.3 for an early metal's d and 0.7 for a metal's p."}, "notes": ["Our DFT code projects the states on free atoms' orbitals, made orthogonal by Löwdin's method, and our own script averages over energy, so counts and shares are approximate.", "A shell's centre is the mean energy of the middle 80% of its filled states, over all its element's atoms, and its marks are the means around their 10% and 90% points. Its count includes its share of the bonds, so a formally empty shell has one too.", "Energies are from the Fermi level, and states are counted down to −17 eV. A shell may have gaps between its marks, so its centre is a mean and needn't be a level. Weight in a distant band can pull a mark far out, and the centre too.", "Densities of states are of both spins, and are converged to about 5%, except beside narrow peaks and in dips. Those at the Fermi level are averaged over about 0.1 eV, so beside a steep edge they take in its tail.", "The rest of the states lies in shells that aren't named, such as most elements' outer s, or in no orbital, as between the atoms. Most metals' empty p shells aren't projected on, so their neighbours' counts and shares take in part of that weight.", "The d shell of Sc is wide enough to take in part of the neighbours' states, so its weight in the filled states and at the Fermi level can be too high."], "caution": "The crystal's structure or ground state is in some doubt; see the notes after the results.", "values": {"filled_shells": {"Sc 3d": {"electrons_per_atom": 1.8, "centre_eV": -1.19, "lower_mark_eV": -3.9, "upper_mark_eV": -0.2}, "Ge 4s": {"electrons_per_atom": 1.4, "centre_eV": -8.71, "lower_mark_eV": -9.2, "upper_mark_eV": -6.8}, "Ge 4p": {"electrons_per_atom": 3.5, "centre_eV": -2.51, "lower_mark_eV": -3.9, "upper_mark_eV": -1.2}}, "states_at_the_fermi_level_per_eV_per_atom": 0.93, "mean_states_per_eV_per_atom_in_ranges_from_the_fermi_level": {"−1.5 to 0 eV": 0.84, "−0.3 to 0 eV": 0.93, "0 to 0.3 eV": 1.06, "0 to 1.5 eV": 1.06}, "shares_at_the_fermi_level_percent": {"Sc 3d": 85, "Ge 4p": 3, "the rest": 12}, "states_at_the_fermi_level_per_eV_per_atom_of_its_element": {"Sc 3d": 1.05, "Ge 4s": 0.011, "Ge 4p": 0.13}}, "structure": {"origin_choice": 2, "cell": {"a": 11.121, "c": 5.671}, "sites": [["Sc", "8g", 0.0355, 0.5829, 0.2299], ["Sc", "8g", 0.1107, 0.2116, 0.0292], ["Sc", "8g", 0.136, 0.6653, 0.7168], ["Ge", "8g", 0.0491, 0.2016, 0.5332]], "relaxed_in": "r²SCAN", "starting_structure": "a calculated one from the Alexandria database"}, "ground_state": {"method": "r²SCAN", "program": "our DFT code", "energy_above_hull_meV_per_atom": 41, "magnetic_order": "ferromagnetic", "kind_of_order_is_decided_in_this_method": false}, "notes_on_the_results": {"notes": ["Within 1.5 eV of the Fermi level the density of states, per eV and atom and averaged over about 0.1 eV, is highest (1.22) at +0.80 eV. Within 1.5 eV of the Fermi level it is lowest (0.31) at −1.45 eV.", "The remaining notes are on the crystal's structure and ground state.", "The magnetic order is undecided, since the lowest states are too close to rank with confidence. DFT often gives a metal weak moments that the real one lacks, so this one's may not be real."]}, "run_times": {"this_property": ["Our DFT code, r²SCAN single point with density of states (32 atoms, 96 k-points, 432-point k-mesh for the density of states, spin-polarised): 7.2 min on 16 vCPUs (AMD EPYC)."]}}